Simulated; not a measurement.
{"formula": "VAu", "space_group": "C2/m", "property": "magnetic ordering temperature, exchange couplings and magnons", "method": {"name": "r²SCAN linear response, with a classical Monte Carlo", "program": "The DFT code and UppASD 6.0.2"}, "notes": ["These values belong to the calculated collinear order, which may well not be the real one, and another order would have others.", "The spins are turned slightly, with all the electrons free to relax, and the energy is mapped on E = −Σ J e·e over pairs of unit vectors, so a positive J favours parallel spins.", "The Curie–Weiss temperature is much rougher than an ordering temperature, and can have the wrong sign where couplings compete.", "A coupling's neighbours are the number of such pairs that an atom of its first site has, on average.", "The values leave out spin–orbit coupling.", "The remaining notes are on the crystal's structure and ground state.", "r²SCAN can give a metal moments that are too large, or that the real one lacks, and can choose the wrong order."], "caution": "Some of these results are doubtful; see the notes after them.", "values": {"neel_temperature_K": 478, "mean_field_temperature_K": 808, "curie_weiss_temperature_K": -1570, "model_keeps_the_order": true, "magnon_bandwidth_meV": 384, "fastest_magnon_speed_km_per_s": 130, "mean_spins_with_what_they_induce_μB": {"V": 1.58}, "chief_couplings": [{"pair": "V–V", "distance_Å": 2.42, "neighbours": 1, "spins": "parallel", "J_meV": -70.7}, {"pair": "V–V", "distance_Å": 2.75, "neighbours": 2, "spins": "opposed", "J_meV": -56.9}, {"pair": "V–V", "distance_Å": 2.81, "neighbours": 4, "spins": "opposed", "J_meV": -45.4}, {"pair": "V–V", "distance_Å": 3.05, "neighbours": 1, "spins": "parallel", "J_meV": -13.7}, {"pair": "V–V", "distance_Å": 3.97, "neighbours": 4, "spins": "parallel", "J_meV": -7.8}, {"pair": "V–V", "distance_Å": 4.46, "neighbours": 2, "spins": "opposed", "J_meV": -3.9}, {"pair": "V–V", "distance_Å": 7.64, "neighbours": 2, "spins": "opposed", "J_meV": -2.4}, {"pair": "V–V", "distance_Å": 7.64, "neighbours": 2, "spins": "opposed", "J_meV": -1.3}, {"pair": "V–V", "distance_Å": 7.64, "neighbours": 2, "spins": "parallel", "J_meV": -0.3}]}, "structure": {"cell": {"a": 3.969, "b": 3.977, "c": 8.051, "beta": 92.6}, "sites": [["V", "4i", 0.2057, 0, 0.1154], ["Au", "4i", 0.2649, 0, 0.6421]], "relaxed_in": "r²SCAN", "starting_structure": "a calculated one from the Alexandria database"}, "ground_state": {"method": "r²SCAN", "program": "dft", "energy_above_hull_meV_per_atom": 107, "magnetic_order": "antiferromagnetic", "kind_of_order_is_decided_in_this_method": null}, "notes_on_the_results": {"notes": ["The state that began with all its spins parallel has moments of quite other sizes, and lies 33 meV per spin above this order in r²SCAN, which is far less than in the model. So its spins don't follow the model, and none of these values can be relied on.", "In this calculation it is a metal.", "All of one atom's couplings add up to: V +209 meV. In such a sum each counts as positive where it favours this order. The model fades them out between 12 and 24 Å, and each sum is of the faded ones, though the chief couplings are given whole. In the model, parallel spins lie 308 meV per spin above this order, with the structure held.", "In the model this order is stable against every small turn, so no spiral, canting or other order lies lower.", "Couplings that oppose this order cancel 43% of those that favour it. The Monte Carlo's figure is sensitive to errors in that share.", "The magnons are from linear spin-wave theory without anisotropy. The long waves' speed in the slowest direction couldn't be settled. The higher magnons would be broadened by the electrons' spin flips.", "The response is on a k-mesh of 832 points, with a smearing of 0.1 eV.", "A metal's distant couplings converge slowly. In our test on 142 metals of up to 16 atoms, by the force theorem, a k-mesh 1.5 times as fine, with the couplings faded out by 36 Å, changed the mean-field temperature by a median 1%. It changed those stiffnesses and magnon speeds that we would give as values by a median 3%, and one in ten by over 14%, and it reversed the order's stability against small turns in 9 of the metals.", "The remaining notes are on the crystal's structure and ground state.", "Whether the kind of order is decided isn't given, since it didn't pass our checks.", "The crystal's relaxation began in space group P2_1/m with 4 atoms in the primitive cell, and didn't keep that symmetry.", "Another structure of this formula, one built by analogy with a form of TaAu, in space group P4/mmm, lies 71 meV per atom below the crystal."]}, "run_times": {"this_property": ["r²SCAN single point (8 atoms, 128 k-points, spin-polarised, light settings): 15 s on 4 vCPUs (Intel Xeon).", "r²SCAN single point with exchange couplings (8 atoms, 832 k-points, spin-polarised): 8.4 min on 16 vCPUs (Intel Xeon).", "UppASD, classical Heisenberg Monte Carlo temperature scan with the model's ground state and spin waves (4 spins and 3,594 couplings per cell, supercells of some thousands of spins): 6.5 min on 4 vCPUs (AMD EPYC).", "Together these used 2.7 vCPU-hours."]}}